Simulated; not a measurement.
{"formula": "SiO2", "space_group": "Cm", "property": "Bader charges", "method": {"name": "r²SCAN, with Bader's analysis of the density", "program": "our DFT code", "known_error": "In our tests on over 100 crystals, our DFT code's and VASP's mean charges of an element differed by 0.01 e in the median, and by about 0.3 e at most, in perchlorates, where our DFT code's match a calculation with all the electrons."}, "notes": ["A Bader charge is not an oxidation state: in a salt it's usually smaller, and in an alloy it also counts how the atoms share the space.", "Our own script averages the atoms' charges, and gives any maximum of the density on a bond between two like atoms of a non-metal or metalloid to those atoms.", "The remaining notes are on the crystal's structure and ground state.", "A real form can lie above another if it is made at high pressure or temperature. DFT can also misrank two forms, as r²SCAN puts rutile above anatase, and hcp Co above bcc.", "The gap in r²SCAN is typically 20 to 30% too narrow, by our tests."], "caution": "The crystal's structure or ground state is in some doubt; see the notes after the results.", "values": {"mean_charges_e": {"Si": 3.37, "O": -1.68}, "mean_basin_volumes_Å3": {"Si": 2.7, "O": 18.3}}, "structure": {"cell": {"a": 10.437, "b": 15.082, "c": 8.926, "beta": 105.6}, "sites": [["Si", "4b", 0, 0.1022, 0], ["Si", "4b", 0.0474, 0.2563, 0.7947], ["Si", "4b", 0.0985, 0.102, 0.3596], ["Si", "4b", 0.2077, 0.3975, 0.0193], ["Si", "4b", 0.2513, 0.2448, 0.5845], ["Si", "4b", 0.3054, 0.398, 0.3781], ["O", "2a", 0.0327, 0, 0.9714], ["O", "2a", 0.1469, 0, 0.3822], ["O", "2a", 0.6618, 0, -0.0016], ["O", "2a", 0.7705, 0, 0.4044], ["O", "4b", 0.0576, 0.1632, 0.8862], ["O", "4b", 0.069, 0.1291, 0.1785], ["O", "4b", 0.091, 0.3364, 0.9174], ["O", "4b", 0.1439, 0.2516, 0.6827], ["O", "4b", 0.2134, 0.1645, 0.4612], ["O", "4b", 0.237, 0.3696, 0.2001], ["O", "4b", 0.2494, 0.3373, 0.4934], ["O", "4b", 0.3407, 0.3839, 0.9617], ["O", "4b", 0.3968, 0.2254, 0.6964], ["O", "4b", 0.4649, 0.3856, 0.4165]], "relaxed_in": "r²SCAN", "starting_structure": "a measured one from the Crystallography Open Database"}, "ground_state": {"method": "r²SCAN", "program": "our DFT code", "energy_above_hull_meV_per_atom": 21, "magnetic_order": "none"}, "notes_on_the_results": {"notes": ["The basins leave out 30% of the cell, where the density is under 0.001 electrons per bohr³.", "The remaining notes are on the crystal's structure and ground state.", "The crystal's relaxation moved far from the starting structure.", "The crystal lies 21 meV per atom above another structure of this formula, a measured one (COD 9005017) in space group P3_221."]}, "run_times": {"this_property": ["Our DFT code, r²SCAN single point with Bader charges (36 atoms, 64 k-points): 38 s on 16 vCPUs (AMD EPYC)."]}}